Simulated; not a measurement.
{"material": "amorphous C₄₂Si₂₅N₁₇H₁₆ at 2.032 g/cm³", "family": "covalent amorphous films", "design": {"base": "C", "second": "H", "second_percent": 16, "third": "Si", "third_percent": 25, "fourth": "N", "fourth_percent": 17, "packing": 73}, "nominal_atomic_percent": {"C": 42.0, "H": 16.0, "N": 17.0, "Si": 25.0}, "method": "One cell of this glass, which learned potentials quenched from the melt and DFT then relaxed. One cell's values scatter about the glass's. Springs hindered gas molecules from forming while it was hot, and where there is Si they also hinder any O from bonding to C or H. The density is an input. So fast a quench leaves far more dangling bonds than a real film has, and the composition may really crystallise or unmix. VASP then calculated the cells in r²SCAN+rVV10 at one k-point, without spin. A cell counts as relaxed if no force is over 0.15 eV/Å. A learned potential proposes how the ions follow a strain or a field, and directions in which it slides are pinned. That can leave one cell's modulus a fifth too high. The moduli are Voigt's averages, an upper bound. Neighbours are counted within 0.4 Å of the sum of their covalent radii but not across four-membered rings, and their means are over the atoms other than hydrogen. The mean bond length averages each kind of bond's median, and leaves out bonds to hydrogen. The formation energy is from the elements' crystals and molecules, whose runs had their own cutoff and k-meshes, with no correction. The electrons' responses are plain r²SCAN's. The spectrum is of independent electrons on a finer mesh, with the empty bands raised by HSE06's shift. The index is at 633 nm, from ε∞ in a finite field, with that spectrum's dispersion. A defect's absorption can pull a cell's index below √ε∞.", "check_against_measurements": {"summary": "Against measurements on deposited films, at their measured densities, this method's mean error, and its root-mean-square error in a change, were: Young's modulus 15% high and 31% (9 cases, and 4 with no value); index 31% high and 76% (10 cases, and 7 with no value); dielectric constant κ 4% low and 23% (13 cases, and 1 with no value). Over amorphous materials of all sorts, they were 1% high and 2% for 50 bond lengths, and 1% high and 13% for 53 coordination numbers. The index did no better than predicting no change. No formation energy or thermal conductivity was compared.", "properties": {"Young's modulus": {"bar": "missed, with an error in a change of 31%, against a bar of 22% and 143% for predicting no change", "least_change_taken_as_resolved": "37%"}, "dielectric constant κ": {"bar": "missed, with an error in a change of 23%, against a bar of 15% and 40% for predicting no change", "least_change_taken_as_resolved": "27%"}, "mean bond length": {"bar": "missed, with an error in a change of 2.7% among films, against a bar of 2% and 22% for predicting no change", "least_change_taken_as_resolved": "4%"}, "mean coordination number": {"bar": "missed, with an error in a change of 13% (15% among films), against a bar of 10% and 69% for predicting no change", "least_change_taken_as_resolved": "17%"}}, "failed": {"refractive index": "an error in a change of 76%, against a bar of 3.5% and 18% for predicting no change"}}, "atoms_in_the_cell": {"C": 48, "H": 19, "N": 19, "Si": 29}, "density_g_per_cm3": 2.032, "youngs_modulus_gpa": 126.066, "mean_coordination": 3.344, "mean_bond_length_angstrom": 1.717, "formation_energy_ev_per_atom": -0.012, "pressure_gpa": -1.117, "bulk_modulus_gpa": 80.798, "shear_modulus_gpa": 50.835, "failures": [], "structure_from_the_learned_potential": {"cubic_cell_side_angstrom": 11.106, "positions_angstrom": {"C": [[4.033, 4.477, 9.676], [9.424, 5.546, 6.579], [0.041, 9.764, 1.095], [4.193, 5.785, 8.831], [3.137, 8.015, 7.974], [6.238, 10.678, 3.222], [6.332, 0.616, 6.393], [7.912, 5.407, 4.628], [10.156, 10.263, 3.239], [10.656, 1.978, 1.079], [10.029, 5.603, 2.835], [2.533, 1.438, 2.395], [1.213, 9.197, 5.944], [2.72, 1.479, 3.653], [8.802, 5.325, 2.307], [6.152, 10.217, 6.23], [1.083, 7.301, 3.197], [3.338, 10.357, 5.237], [8.871, 10.154, 2.838], [8.319, 5.405, 7.485], [2.125, 9.592, 4.976], [5.869, 8.668, 1.137], [10.29, 5.946, 4.185], [10.723, 6.65, 10.382], [0.328, 6.712, 4.359], [6.536, 7.842, 0.253], [7.354, 2.44, 2.44], [6.279, 2.291, 10.562], [11.086, 9.74, 10.906], [4.012, 9.28, 8.426], [8.68, 5.562, 0.785], [7.744, 10.581, 3.65], [0.754, 6.901, 9.469], [5.397, 5.862, 5.155], [6.629, 1.566, 5.473], [8.27, 5.296, 8.924], [6.963, 5.39, 9.553], [1.971, 6.274, 9.59], [6.792, 5.532, 5.561], [0.187, 9.884, 2.406], [5.836, 4.842, 0.932], [9.492, 2.037, 0.609], [3.787, 3.252, 5.921], [7.015, 5.549, 6.903], [7.719, 5.187, 3.241], [3.14, 6.682, 8.812], [3.335, 0.237, 6.318], [9.242, 5.635, 5.194]], "H": [[11.095, 6.554, 0.301], [5.423, 6.501, 4.277], [4.905, 8.594, 3.979], [4.926, 6.441, 5.955], [3.449, 7.742, 6.961], [0.696, 6.902, 5.355], [10.852, 5.66, 2.142], [9.155, 6.55, 0.765], [0.263, 8.824, 5.567], [8.699, 9.743, 1.855], [10.387, 10.661, 4.225], [0.424, 7.328, 2.331], [7.932, 10.376, 4.696], [10.437, 5.593, 6.967], [6.725, 2.573, 5.866], [6.222, 0.981, 7.41], [7.132, 9.772, 6.015], [8.378, 2.733, 2.705], [4.069, 9.23, 9.52]], "N": [[3.99, 3.473, 7.142], [4.711, 0.086, 0.574], [2.719, 5.178, 1.396], [3.125, 9.499, 2.164], [1.967, 0.472, 0.178], [8.699, 1.011, 9.155], [2.609, 5.17, 4.322], [6.376, 10.332, 9.331], [7.494, 0.043, 0.492], [3.919, 1.248, 9.05], [0.312, 1.409, 9.458], [10.437, 3.673, 9.497], [8.675, 9.177, 9.7], [6.422, 7.89, 8.339], [1.68, 10.404, 8.606], [0.311, 7.975, 8.639], [4.836, 4.065, 3.125], [1.7, 3.312, 10.993], [4.035, 6.799, 2.565]], "Si": [[4.438, 8.337, 2.218], [4.372, 5.207, 1.883], [5.229, 0.89, 10.181], [5.724, 9.419, 7.896], [5.089, 10.004, 4.627], [4.129, 4.568, 4.615], [3.39, 2.964, 8.656], [6.963, 1.202, 3.722], [1.438, 1.961, 0.929], [0.975, 11.042, 9.993], [1.488, 8.907, 7.763], [2.534, 4.847, 10.841], [7.995, 10.853, 9.899], [1.007, 2.979, 9.428], [2.881, 1.684, 5.411], [5.735, 3.981, 10.394], [3.161, 11.063, 1.288], [1.705, 9.111, 3.209], [7.559, 1.788, 0.669], [10.222, 8.444, 9.9], [6.124, 10.472, 1.325], [6.437, 4.062, 2.514], [5.93, 6.188, 8.278], [7.067, 8.578, 9.764], [9.645, 5.104, 10.157], [6.966, 6.03, 0.209], [9.849, 2.011, 9.721], [2.44, 6.071, 2.966], [3.237, 10.993, 8.1]]}}, "structure_relaxed_by_dft": {"cubic_cell_side_angstrom": 11.106, "positions_angstrom": {"C": [[4.039, 4.485, 9.687], [9.436, 5.485, 6.576], [0.06, 9.784, 1.074], [4.194, 5.797, 8.827], [3.134, 8.017, 7.974], [6.183, 10.69, 3.182], [6.359, 0.61, 6.411], [7.913, 5.432, 4.623], [10.148, 10.395, 3.166], [10.643, 1.967, 1.01], [10.057, 5.535, 2.82], [2.525, 1.355, 2.395], [1.188, 9.176, 5.927], [2.748, 1.374, 3.664], [8.824, 5.332, 2.299], [6.127, 10.21, 6.216], [1.072, 7.279, 3.184], [3.287, 10.42, 5.183], [8.876, 10.113, 2.827], [8.323, 5.383, 7.493], [2.099, 9.582, 4.971], [5.87, 8.668, 1.122], [10.307, 5.9, 4.185], [10.734, 6.648, 10.417], [0.294, 6.713, 4.358], [6.531, 7.825, 0.26], [7.377, 2.452, 2.461], [6.243, 2.283, 10.588], [11.084, 9.744, 10.879], [3.988, 9.298, 8.428], [8.676, 5.579, 0.783], [7.739, 10.606, 3.627], [0.762, 6.892, 9.499], [5.424, 5.967, 5.15], [6.674, 1.548, 5.491], [8.281, 5.298, 8.911], [6.942, 5.348, 9.569], [1.987, 6.289, 9.634], [6.8, 5.57, 5.562], [0.19, 9.919, 2.379], [5.833, 4.812, 0.943], [9.451, 2.057, 0.642], [3.879, 3.315, 5.896], [7.019, 5.55, 6.904], [7.717, 5.229, 3.24], [3.152, 6.695, 8.829], [3.262, 0.283, 6.294], [9.254, 5.598, 5.199]], "H": [[11.093, 6.559, 0.343], [5.47, 6.595, 4.26], [4.893, 8.577, 4.104], [4.972, 6.576, 5.946], [3.466, 7.725, 6.968], [0.642, 6.945, 5.355], [10.895, 5.562, 2.133], [9.151, 6.569, 0.744], [0.243, 8.792, 5.542], [8.704, 9.468, 1.971], [10.362, 11.001, 4.046], [0.428, 7.317, 2.302], [7.855, 10.248, 4.643], [10.453, 5.483, 6.969], [6.802, 2.562, 5.873], [6.257, 0.97, 7.435], [7.09, 9.718, 6.014], [8.403, 2.744, 2.73], [4.049, 9.268, 9.528]], "N": [[4.017, 3.54, 7.144], [4.681, 0.053, 0.528], [2.726, 5.145, 1.422], [3.108, 9.459, 2.138], [1.974, 0.476, 0.141], [8.703, 1.03, 9.217], [2.623, 5.194, 4.348], [6.393, 10.315, 9.326], [7.497, 0.045, 0.51], [3.895, 1.249, 9.016], [0.329, 1.427, 9.434], [10.451, 3.682, 9.533], [8.675, 9.17, 9.713], [6.404, 7.886, 8.345], [1.628, 10.387, 8.575], [0.289, 7.94, 8.642], [4.862, 4.073, 3.176], [1.722, 3.3, 10.976], [4.041, 6.786, 2.566]], "Si": [[4.431, 8.322, 2.226], [4.384, 5.175, 1.904], [5.176, 0.911, 10.177], [5.708, 9.417, 7.893], [5.054, 10.037, 4.589], [4.171, 4.661, 4.647], [3.389, 3.001, 8.637], [6.979, 1.182, 3.719], [1.447, 1.955, 0.917], [0.961, 11.045, 9.969], [1.461, 8.872, 7.755], [2.553, 4.848, 10.854], [7.994, 10.845, 9.922], [1.022, 3.009, 9.404], [3.03, 1.752, 5.378], [5.742, 3.994, 10.379], [3.142, 11.029, 1.267], [1.672, 9.096, 3.195], [7.523, 1.791, 0.696], [10.223, 8.43, 9.913], [6.103, 10.488, 1.305], [6.453, 4.078, 2.539], [5.934, 6.178, 8.279], [7.07, 8.571, 9.752], [9.636, 5.122, 10.15], [6.952, 6.002, 0.212], [9.882, 2.026, 9.706], [2.432, 6.061, 2.964], [3.181, 11.0, 8.083]]}}, "run_times": ["melt and quenches on learned NEPs in LAMMPS, and an anneal on PET-MAD-S 1.6, 6 runs (111 to 115 atoms): 4,076 to 6,264 s each on 4 vCPUs (AMD EPYC).", "r²SCAN+rVV10 relaxation in VASP, 5 runs (111 to 115 atoms): 463 to 4,294 s each on 16 vCPUs (AMD EPYC, Intel Xeon).", "r²SCAN response to a field in VASP (115 atoms): 2,177 s on 16 vCPUs (AMD EPYC).", "r²SCAN response to a field in VASP (again, by damped steps, as the Born charges had missed their sum rule) (115 atoms): 7,259 s on 16 vCPUs (AMD EPYC).", "r²SCAN+rVV10 force constants in VASP (115 atoms): 1,014 s on 16 vCPUs (AMD EPYC).", "r²SCAN+rVV10 elastic constants in VASP, 5 runs (111 to 115 atoms): 830 to 2,293 s each on 16 vCPUs (AMD EPYC, Intel Xeon).", "HSE06 levels in VASP, 3 runs (111 to 115 atoms): 82 to 1,108 s each on 16 vCPUs (AMD EPYC, Intel Xeon).", "r²SCAN optical spectrum in VASP, 3 runs (111 to 115 atoms): 436 to 641 s each on 16 vCPUs (AMD EPYC).", "r²SCAN response to a field in VASP, with no result, 2 runs: 90 to 114 s each on 16 vCPUs (AMD EPYC)."]}